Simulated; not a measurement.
{"formula": "Sr2AlNbO6", "space_group": "Fm-3m", "property": "formation and cohesive energy", "units": {"formation energy": "eV per atom", "cohesive energy": "eV per atom"}, "notes": ["These energies are for 0 K, without zero-point motion, and without spin–orbit coupling unless their method names it.", "The starting structure is a calculated one from the Materials Cloud three-dimensional crystals database, as copied in the data set Massive Atomic Diversity, with 10 atoms in the primitive cell.", "A method without structure_from relaxed the crystal itself. Its time sums all of its runs on this crystal, with any search of magnetic orders. A method with structure_from starts from that ground state, whose runs its time leaves out, and so does one with relaxed_again_from, which then relaxes the crystal by its own method. Runs on elements and free atoms, which many crystals share, are mostly left out too. Machines differ, so like runs' times can differ severalfold. K-points are counted before symmetry."], "calculated": {"the local density approximation": [{"method": "LDA", "program": "dft", "notes": ["Its PAW files were made for PBE, and in tests two programs' LDA formation energies typically differed by 0.01 eV per atom, and by 0.02 in oxides."], "values": {"formation energy": -3.404}, "vCPU_hours": 0.019, "longest_run": "LDA single point (10 atoms, 5×5×5 k-mesh, spin-polarised): 4 s on 4 vCPUs (AMD EPYC)"}], "GGAs": [{"method": "BLYP", "program": "dft", "values": {"formation energy": -3.131}, "vCPU_hours": 0.018, "longest_run": "BLYP single point (10 atoms, 4×4×4 k-mesh, spin-polarised): 4 s on 4 vCPUs (AMD EPYC)"}, {"method": "PBE", "program": "dft", "values": {"formation energy": -2.987}, "vCPU_hours": 0.018, "longest_run": "PBE relaxation (10 atoms, 4×4×4 k-mesh, 6 steps): 4 s on 4 vCPUs (AMD EPYC)"}, {"method": "PBEsol", "program": "dft", "values": {"formation energy": -3.101}, "vCPU_hours": 0.019, "longest_run": "PBEsol relaxation (10 atoms, 4×4×4 k-mesh, 4 steps): 4 s on 4 vCPUs (AMD EPYC)"}, {"method": "revPBE", "program": "dft", "values": {"formation energy": -2.811}, "vCPU_hours": 0.019, "longest_run": "revPBE single point (10 atoms, 4×4×4 k-mesh, spin-polarised): 4 s on 4 vCPUs (AMD EPYC)", "notes_on_the_results": {"notes": ["Its formation energy is from fcc Sr (space group Fm-3m, ferromagnetic in revPBE, unlike the real metal), fcc Al (space group Fm-3m), bcc Nb (space group Im-3m) and O₂ molecules."]}}, {"method": "RPBE", "program": "dft", "values": {"formation energy": -2.789}, "vCPU_hours": 0.018, "longest_run": "RPBE relaxation (10 atoms, 4×4×4 k-mesh, 6 steps): 4 s on 4 vCPUs (AMD EPYC)", "notes_on_the_results": {"notes": ["Its formation energy is from fcc Sr (space group Fm-3m, ferromagnetic in RPBE, unlike the real metal), fcc Al (space group Fm-3m), bcc Nb (space group Im-3m) and O₂ molecules."]}}], "GGAs with dispersion forces": [{"method": "PBE+D3", "program": "dft", "values": {"formation energy": -3.087}, "vCPU_hours": 0.018, "longest_run": "PBE+D3 single point (10 atoms, 4×4×4 k-mesh, spin-polarised): 3 s on 4 vCPUs (AMD EPYC)"}, {"method": "revPBE+D3", "program": "dft", "values": {"formation energy": -3.001}, "vCPU_hours": 0.017, "longest_run": "revPBE+D3 single point (10 atoms, 4×4×4 k-mesh, spin-polarised): 3 s on 4 vCPUs (AMD EPYC)"}], "meta-GGAs": [{"method": "r²SCAN", "program": "dft", "values": {"formation energy": -3.295, "cohesive energy": 6.36}, "vCPU_hours": 0.023, "longest_run": "r²SCAN single point (10 atoms, 7×7×7 k-mesh): 5 s on 4 vCPUs (Intel Xeon 6975P-C)", "notes_on_the_results": {"notes": ["Its formation energy is from fcc Sr (space group Fm-3m, ferromagnetic in r²SCAN, unlike the real metal; the moments lower it by about 8 meV per atom), fcc Al (space group Fm-3m), bcc Nb (space group Im-3m) and O₂ molecules."]}}, {"method": "r²SCAN+D3", "program": "dft", "values": {"formation energy": -3.347}, "vCPU_hours": 0.021, "longest_run": "r²SCAN+D3 single point (10 atoms, 4×4×4 k-mesh, spin-polarised): 4 s on 4 vCPUs (AMD EPYC)", "notes_on_the_results": {"notes": ["Its formation energy is from fcc Sr (space group Fm-3m, ferromagnetic in r²SCAN+D3, unlike the real metal; the moments lower it by about 8 meV per atom), fcc Al (space group Fm-3m), bcc Nb (space group Im-3m) and O₂ molecules."]}}, {"method": "r²SCAN+D4", "program": "dft", "values": {"formation energy": -3.343}, "vCPU_hours": 0.019, "longest_run": "r²SCAN+D4 relaxation (10 atoms, 4×4×4 k-mesh, 6 steps): 4 s on 4 vCPUs (AMD EPYC)", "notes_on_the_results": {"notes": ["Its formation energy is from fcc Sr (space group Fm-3m, ferromagnetic in r²SCAN+D4, unlike the real metal; the moments lower it by about 8 meV per atom), fcc Al (space group Fm-3m), bcc Nb (space group Im-3m) and O₂ molecules."]}}, {"method": "r²SCAN+rVV10", "program": "dft", "values": {"formation energy": -3.366, "cohesive energy": 6.52}, "vCPU_hours": 0.031, "longest_run": "r²SCAN+rVV10 single point (10 atoms, 7×7×7 k-mesh): 8 s on 4 vCPUs (Intel Xeon Platinum 8175M)", "notes_on_the_results": {"notes": ["Its formation energy is from fcc Sr (space group Fm-3m, ferromagnetic in r²SCAN+rVV10, unlike the real metal; the moments lower it by about 8 meV per atom), fcc Al (space group Fm-3m), bcc Nb (space group Im-3m) and O₂ molecules."]}}], "hybrid functionals": [{"method": "B3LYP", "program": "dft", "values": {"formation energy": -3.284}, "vCPU_hours": 0.14, "longest_run": "B3LYP single point (10 atoms, 4×4×4 k-mesh): 17 s on 16 vCPUs (AMD EPYC)"}, {"method": "HSE06", "program": "dft", "values": {"formation energy": -3.102}, "vCPU_hours": 0.13, "longest_run": "HSE06 relaxation (10 atoms, 3×3×3 k-mesh, 5 steps): 11 s on 16 vCPUs (AMD EPYC)", "notes_on_the_results": {"notes": ["Its formation energy is from fcc Sr (space group Fm-3m, ferromagnetic in the lowest state that our search found in HSE06, unlike the real metal; the moments lower it by about 5 meV per atom), fcc Al (space group Fm-3m), bcc Nb (space group Im-3m) and O₂ molecules."]}}, {"method": "HSE06+D3", "program": "dft", "values": {"formation energy": -3.22}, "vCPU_hours": 0.1, "longest_run": "HSE06+D3 relaxation (10 atoms, 3×3×3 k-mesh, 5 steps): 11 s on 16 vCPUs (AMD EPYC)", "notes_on_the_results": {"notes": ["Its formation energy is from fcc Sr (space group Fm-3m, ferromagnetic in the lowest state that our search found in HSE06+D3, unlike the real metal; the moments lower it by about 5 meV per atom), fcc Al (space group Fm-3m), bcc Nb (space group Im-3m) and O₂ molecules."]}}, {"method": "HSEsol", "program": "dft", "values": {"formation energy": -3.215}, "vCPU_hours": 0.27, "longest_run": "HSEsol relaxation (10 atoms, 3×3×3 k-mesh, 5 steps): 32 s on 16 vCPUs (Intel Xeon)", "notes_on_the_results": {"notes": ["Its formation energy is from fcc Sr (space group Fm-3m, ferromagnetic in the lowest state that our search found in HSEsol, unlike the real metal), fcc Al (space group Fm-3m), bcc Nb (space group Im-3m) and O₂ molecules."]}}, {"method": "PBE0", "program": "dft", "values": {"formation energy": -3.128}, "vCPU_hours": 0.22, "longest_run": "PBE0 relaxation (10 atoms, 3×3×3 k-mesh, 5 steps): 37 s on 16 vCPUs (AMD EPYC)"}, {"method": "r²SCAN0", "program": "dft", "values": {"formation energy": -3.332}, "vCPU_hours": 0.15, "longest_run": "r²SCAN0 relaxation (10 atoms, 3×3×3 k-mesh, 5 steps): 22 s on 16 vCPUs (Intel Xeon)", "notes_on_the_results": {"notes": ["Its formation energy is from fcc Sr (space group Fm-3m, ferromagnetic in the lowest state that our search found in r²SCAN0, unlike the real metal), fcc Al (space group Fm-3m), bcc Nb (space group Im-3m) and O₂ molecules."]}}, {"method": "r²SCANh", "program": "dft", "values": {"formation energy": -3.31}, "vCPU_hours": 0.24, "longest_run": "r²SCANh relaxation (10 atoms, 3×3×3 k-mesh, 5 steps): 38 s on 16 vCPUs (AMD EPYC)", "notes_on_the_results": {"notes": ["Its formation energy is from fcc Sr (space group Fm-3m, ferromagnetic in the lowest state that our search found in r²SCANh, unlike the real metal; the moments lower it by about 15 meV per atom), fcc Al (space group Fm-3m), bcc Nb (space group Im-3m) and O₂ molecules."]}}]}}